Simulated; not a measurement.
{"formula": "MnNi2Pd8", "space_group": "C2/m", "property": "plasma frequency and Fermi velocity", "method": {"name": "r²SCAN", "program": "The DFT code and BoltzTraP2 26.3.1", "known_error": "In our tests on 28 metals, its plasma frequencies missed the measured ones by 13% in the median and were mostly too high, most of all in the magnets Fe and FeSn, at 1.7 and 2.6 times the measured."}, "notes": ["The sums over the Fermi surface are at 300 K, without spin–orbit coupling. The plasma frequency is Drude's, unscreened. All electrons are taken to have one mean free path λ, which isn't calculated. Correlations that make electrons heavier are left out.", "These are the figures of the magnetic order that is given, and can change much with that order.", "The remaining notes are on the crystal's structure and ground state.", "r²SCAN can give a metal moments that are too large, or that the real one lacks, and can choose the wrong order."], "caution": "Some of these results are doubtful; see the notes after them.", "values": {"plasma_frequency_eV": 4.37, "rms_fermi_velocity_1e5_m_per_s": 3.65, "resistivity_times_mean_free_path_1e-16_ohm_m2": 14.0, "lowest_plasma_frequency_eV": 4.14, "highest_plasma_frequency_eV": 4.7, "resistivity_times_mean_free_path_along_best_axis_1e-16_ohm_m2": 13.4, "resistivity_times_mean_free_path_along_worst_axis_1e-16_ohm_m2": 15.4, "spin_polarisation_of_current_percent": 63}, "structure": {"cell": {"a": 13.784, "b": 3.898, "c": 6.111, "beta": 106.65}, "sites": [["Mn", "2a", 0, 0, 0], ["Ni", "4i", 0.2735, 0, 0.3617], ["Pd", "4i", 0.0979, 0, 0.4606], ["Pd", "4i", 0.1817, 0, 0.9206], ["Pd", "4i", 0.3567, 0, 0.8009], ["Pd", "4i", 0.4543, 0, 0.2705]], "relaxed_in": "r²SCAN", "starting_structure": "a calculated one from the Alexandria database"}, "ground_state": {"method": "r²SCAN", "program": "dft", "energy_above_hull_meV_per_atom": 26, "magnetic_order": "ferromagnetic"}, "notes_on_the_results": {"notes": ["The plasma frequency is 4.70 eV at 24° from [101], 4.26 at 19° from [10−1] and 4.14 along b, with a root mean square of 4.37.", "The resistivity times λ is 13.4 × 10⁻¹⁶ Ω m² at 14° from [101], 13.5 along b and 15.4 at 23° from c, with a harmonic mean of 14.0.", "The mean plasma frequency is 3.95 eV for the majority spin and 1.89 eV for the minority spin, which add in squares. In these sums the two spins have 0.11 and 0.67 states per eV and atom, with root-mean-square velocities of 8.79 and 1.70 × 10⁵ m/s. With one relaxation time, the current's spin polarisation is 63%, in favour of the majority spin.", "A check of the slopes at some points suggests that the interpolation makes the plasma frequency about 4% too low."]}, "run_times": {"this_property": ["r²SCAN single point with band energies, 40 runs (11 atoms, 600 k-points, spin-polarised): from 34 s to 76 s (both of those: bands at 349 k-points) on 16 vCPUs (AMD EPYC), summing to 38 min.", "BoltzTraP2, band interpolation and Boltzmann transport, 4 runs (11 atoms, 17 bands): from 22 s (128 irreducible k-points) to 71 s (2,799 irreducible k-points) on 4 vCPUs (AMD EPYC), summing to 2.5 min.", "BoltzTraP2, band interpolation and Boltzmann transport (11 atoms, 17 bands, 7,676 irreducible k-points): 3.3 min on 32 vCPUs (AMD EPYC).", "Together these used 12 vCPU-hours."]}}